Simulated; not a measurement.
{"formula": "Cs7Au4F", "space_group": "C2/m", "property": "orbital make-up of the electronic states", "method": {"name": "r²SCAN, with Löwdin's projections of the states", "program": "our DFT code", "known_error": "In our tests on 61 crystals, our DFT code and VASP agreed within 0.05 eV on a centre and 1 point on a share nine times in ten, but another choice of orbitals often changes a share by 10 to 60% of itself, and typically moves a centre by 0.1 eV, or by 0.3 for an early metal's d and 0.7 for a metal's p."}, "notes": ["Our DFT code projects the states on free atoms' orbitals, made orthogonal by Löwdin's method, and our own script averages over energy, so counts and shares are approximate.", "A shell's centre is the mean energy of the middle 80% of its filled states, over all its element's atoms, and its marks are the means around their 10% and 90% points. Its count includes its share of the bonds, so a formally empty shell has one too.", "What a shell has below the lowest energy that is counted, as in the 2s bands of N, O and F, is left out, so its count can be short.", "Energies are from the Fermi level, and states are counted down to −12 eV, or −17 for Cs 5p. A shell may have gaps between its marks, so its centre is a mean and needn't be a level. Weight in a distant band can pull a mark far out, and the centre too.", "Densities of states are of both spins, and are converged to about 5%, except beside narrow peaks and in dips. Those at the Fermi level are averaged over about 0.1 eV, so beside a steep edge they take in its tail.", "The empty d shell of Cs isn't projected on, though those of Ca, Sr and Ba are. So the other atoms' figures take in part of that weight, and can read up to about a fifth higher than they would beside one of those three.", "These states are calculated without spin–orbit coupling, which would split Au 5d and Cs 5p."], "caution": "Some of these results are doubtful; see the notes after them.", "structure": {"cell": {"a": 18.709, "b": 5.938, "c": 13.088, "beta": 129.97}, "sites": [["Cs", "2a", 0, 0, 0], ["Cs", "4i", 0.1349, 0, 0.5453], ["Cs", "4i", 0.288, 0, 0.1542], ["Cs", "4i", 0.4336, 0, 0.7398], ["Au", "4i", 0.0838, 0, 0.7984], ["Au", "4i", 0.2201, 0, 0.3598], ["F", "2b", 0, 0.5, 0]], "relaxed_in": "r²SCAN", "starting_structure": "a calculated one from the Alexandria database"}, "values": {"filled_shells": {"Cs 5p": {"electrons_per_atom": 6.0, "centre_eV": -10.76, "lower_mark_eV": -11.1, "upper_mark_eV": -10.3}, "Au 5d": {"electrons_per_atom": 9.9, "centre_eV": -4.25, "lower_mark_eV": -4.3, "upper_mark_eV": -4.1}, "F 2p": {"electrons_per_atom": 5.9, "centre_eV": -5.01, "lower_mark_eV": -5.4, "upper_mark_eV": -4.8}}, "states_at_the_fermi_level_per_eV_per_atom": 0.52, "mean_states_per_eV_per_atom_in_ranges_from_the_fermi_level": {"−1.5 to 0 eV": 0.11, "−0.3 to 0 eV": 0.45, "0 to 0.3 eV": 0.61, "0 to 1.5 eV": 0.83}, "shares_at_the_fermi_level_percent": {"the rest": 99}, "states_at_the_fermi_level_per_eV_per_atom_of_its_element": {"Au 5d": 0.005, "F 2p": 0.014}}, "ground_state": {"method": "r²SCAN", "program": "our DFT code", "energy_above_hull_meV_per_atom": 47, "magnetic_order": "ferromagnetic", "kind_of_order_is_decided_in_this_method": false}, "notes_on_the_results": {"notes": ["Within 1.5 eV of the Fermi level the density of states, per eV and atom and averaged over about 0.1 eV, is highest (1.12) at the upper end of that range. Unaveraged, it is under 0.002, as in a gap or a very light band, from about −3.07 to −0.52 eV.", "The rest of the states lies in shells that aren't named, such as most elements' outer s, or in no orbital, as between the atoms. At the Fermi level it is so large that the named shells are a poor description. Most metals' empty p shells aren't projected on, so their neighbours' counts and shares take in part of that weight.", "The remaining notes are on the crystal's structure and ground state.", "The magnetic order is undecided, since no order with opposed spins was tried. DFT often gives a metal weak moments that the real one lacks, so this one's may not be real."]}, "run_times": {"this_property": ["Our DFT code, r²SCAN single point with density of states (12 atoms, 7×7×7 k-mesh, 12×12×12 k-mesh for the density of states, spin-polarised): 13 min on 16 vCPUs (Intel Xeon)."]}}